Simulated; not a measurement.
{"formula": "KCeHg2Br8", "space_group": "P-1", "property": "orbital make-up of the electronic states", "method": {"name": "r²SCAN+rVV10, with Löwdin's projections of the states", "program": "our DFT code", "known_error": "In our tests on 61 crystals, our DFT code and VASP agreed within 0.05 eV on a centre and 1 point on a share nine times in ten, but another choice of orbitals often changes a share by 10 to 60% of itself, and typically moves a centre by 0.1 eV, or by 0.3 for an early metal's d and 0.7 for a metal's p."}, "notes": ["Our DFT code projects the states on free atoms' orbitals, made orthogonal by Löwdin's method, and our own script averages over energy, so counts and shares are approximate.", "A shell's centre is the mean energy of the middle 80% of its filled states, over all its element's atoms, and its marks are the means around their 10% and 90% points. Its count includes its share of the bonds, so a formally empty shell has one too.", "Energies are from the valence-band top, and states are counted down to −12 eV, or −17 for K 3p, Ce 5d, Hg 5d and Br 4p. A shell may have gaps between its marks, so its centre is a mean and needn't be a level. Weight in a distant band can pull a mark far out, and the centre too.", "The shares of the highest filled and the lowest empty state are means over any states that are degenerate with them. Those within 0.3 eV can differ, since a flatter band nearby can outweigh that state.", "The d shell of Ce is wide enough to take in part of the neighbours' states, so its weight in the filled states can be too high.", "These states are calculated without spin–orbit coupling, which would split Br 4p, Ce 4f and Hg 5d.", "The remaining notes are on the crystal's structure and ground state.", "r²SCAN leaves the 4f electron of trivalent Ce at the Fermi level, which can make an insulator a metal. A partly filled 4f shell has several states in r²SCAN, and a calculation can end in one that is up to 0.1 eV per atom above the lowest.", "Beside the open 4f shell of trivalent Ce, Eu or Yb, the gap in r²SCAN+rVV10 usually opens at the 4f levels, and was 4 to 8 times too narrow in our tests on five oxides.", "r²SCAN+rVV10 can choose the wrong magnetic order, or give one to a crystal that really has none."], "caution": "Some of these results are doubtful; see the notes after them.", "structure": {"cell": {"a": 6.783, "b": 7.067, "c": 9.705, "alpha": 112.09, "beta": 91.5, "gamma": 104.48}, "sites": [["K", "1a", 0, 0, 0], ["Ce", "1b", 0, 0, 0.5], ["Hg", "2i", 0.4768, 0.2332, 0.8003], ["Br", "2i", 0.0888, 0.7267, 0.2092], ["Br", "2i", 0.1506, 0.7989, 0.6722], ["Br", "2i", 0.4228, 0.2774, 0.5538], ["Br", "2i", 0.4787, 0.2741, 0.0688]], "relaxed_in": "r²SCAN+rVV10", "starting_structure": "a calculated one from the Alexandria database"}, "values": {"filled_shells": {"K 3p": {"electrons_per_atom": 6.0, "centre_eV": -13.66, "lower_mark_eV": -13.7, "upper_mark_eV": -13.6}, "Ce 5d": {"electrons_per_atom": 1.6, "centre_eV": null, "lower_mark_eV": null, "upper_mark_eV": -2.7}, "Ce 4f": {"electrons_per_atom": 1.2, "centre_eV": -0.31, "lower_mark_eV": -2.5, "upper_mark_eV": 0.0}, "Hg 5d": {"electrons_per_atom": 9.9, "centre_eV": -7.41, "lower_mark_eV": -8.0, "upper_mark_eV": -6.4}, "Br 4p": {"electrons_per_atom": 5.5, "centre_eV": -3.07, "lower_mark_eV": -4.8, "upper_mark_eV": -2.1}}, "shares_within_0.3_eV_of_the_valence_band_top_percent": {"Ce 4f": 99}, "shares_within_0.3_eV_of_the_conduction_band_bottom_percent": {"Br 4p": 33, "Ce 4f": 9, "Ce 5d": 3, "Hg 5d": 2, "the rest": 53}, "shares_of_the_highest_filled_state_percent": {"Ce 4f": 100}, "shares_of_the_lowest_empty_state_percent": {"Br 4p": 34, "Ce 5d": 3, "Hg 5d": 2, "the rest": 60}, "other_spins_edge_below_the_valence_band_top_eV": 1.73, "other_spins_edge_above_the_conduction_band_bottom_eV": 0.01, "top_and_bottom_have_opposite_spins": false}, "ground_state": {"method": "r²SCAN+rVV10", "program": "our DFT code", "energy_above_hull_meV_per_atom": 77, "magnetic_order": "ferromagnetic", "kind_of_order_is_decided_in_this_method": false}, "notes_on_the_results": {"notes": ["Part of Ce 5d lies far down, among the s bands, which pull its lower mark down to −15.1 eV, and can pull its centre too, which comes out at −4.78 eV, so neither is given as a value.", "The highest energy at which K 3p holds most of the states is −13.59 eV, and the next band begins 5.50 eV above that.", "The rest of the states lies in shells that aren't named, such as most elements' outer s, or in no orbital, as between the atoms. At the conduction-band bottom it is so large that the named shells are a poor description. Most metals' empty p shells aren't projected on, so their neighbours' counts and shares take in part of that weight.", "The remaining notes are on the crystal's structure and ground state.", "The crystal's relaxation moved far from the starting structure.", "The magnetic order is undecided, since the lowest states are too close to rank with confidence."]}, "run_times": {"this_property": ["Our DFT code, r²SCAN+rVV10 single point with density of states (12 atoms, 100 k-points, 567-point k-mesh for the density of states, spin-polarised): 4.5 min on 16 vCPUs (Intel Xeon)."]}}